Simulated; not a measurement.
{"formula": "Ba2Au2Zn3", "space_group": "C2/m", "property": "Mössbauer parameters", "of": {"nucleus": "197Au"}, "method": {"name": "r²SCAN", "program": "dft", "known_error": "Those of linear gold(I) were 11 to 38% too small, and those of square-planar gold(III) up to 1.9 mm/s off, most of all where the measured one is near zero."}, "notes": ["Spin–orbit coupling is left out, which can move the gradients at and beside Au. In our tests it moved some heavy elements' by next to nothing, and Bi's in Bi₂Se₃ by over half.", "The line was fitted to shifts from −1.47 to +2.45 mm/s, so one outside that range may be further off."], "values": {"sites": {"Au": {"isomer_shift_mm_per_s": null, "quadrupole_splitting_mm_per_s": 2.6, "Vzz_1e21_V_per_m2": 24.2, "asymmetry": 0.27, "Vzz_axis": "at 72° to its shortest bond (to Zn)"}}}, "structure": {"cell": {"a": 11.984, "b": 4.246, "c": 7.914, "beta": 119.85}, "sites": [["Ba", "4i", 0.3702, 0, 0.2443], ["Au", "4i", 0.3631, 0, 0.7936], ["Zn", "2a", 0, 0, 0], ["Zn", "4i", 0.1565, 0, 0.4259]], "relaxed_in": "r²SCAN", "starting_structure": "a calculated one from the Alexandria database"}, "ground_state": {"method": "r²SCAN", "program": "dft", "energy_above_hull_meV_per_atom": 84, "magnetic_order": "none"}, "notes_on_the_results": {"notes": ["The parameters are for atoms at rest. Velocities are for the γ ray of 77.3 keV. The splitting has the sign of eQVzz, for the ground level's tabulated quadrupole moment Q of +547 mb (Stone, IAEA, INDC(NDS)-0833, 2021).", "At Au the isomer shift comes out as +5.04 mm/s.", "By Löwdin's projections in the DFT code, Au's d orbitals hold 9.73 electrons, and dxy + dx²−y² − (dxz + dyz)/2 − dz² is 0.00, with z along the axis of Vzz. These counts move charge from anions to cations, so they compare only between sites with like neighbours, and to about 0.03 electron. A positive imbalance makes Vzz more positive, but uneven p orbitals, which aren't counted, often outweigh it.", "The isomer shift is against a source in Pt, from the density at the nucleus by a straight line that is fitted to the measured shifts of 12 sites. It misses those by nearly a fifth of their range, so the shift isn't given as a value."]}, "run_times": {"this_property": ["r²SCAN single point with electric field gradients (7 atoms, 2,304 k-points): 69 s on 16 vCPUs (Intel Xeon).", "r²SCAN single point with electric field gradients on a coarser k-mesh as a check (7 atoms, 1,080 k-points): 46 s on 4 vCPUs (Intel Xeon).", "r²SCAN single point (7 atoms, 576 k-points): 8 s on 16 vCPUs (AMD EPYC).", "Together these used 24 vCPU-minutes."]}}